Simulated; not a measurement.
{"film": "amorphous Ga–Zn oxide (Ga:Zn = 2:1)", "defect": "an oxygen vacancy", "method": "Plane-wave PAW DFT in VASP 6.6.1, with the potentials In_d, Ga_d_GW, Zn, O and H, at 450 eV, in a periodic amorphous cell of about 72 metal atoms, made self-consistent at the one k-point (¼, ¼, ¼). Each run begins with a rough one in PBEsol, which in a charged cell gives a BRMIX warning, as it starts from neutral atoms. Every run is a single point at a structure that r²SCAN relaxed in our DFT code, in a cell that a learned potential had quenched. A defect's structure is a minimum from a search about one site. It needn't be the lowest there, nor its charge the stable one. The cell has one defect for about 100 O, and a uniform background cancels any charge. Its O are matched to the perfect film's by the least movement, which also names any vacant site, and a distance from the defect is from the nearest of that site and its H. r²SCAN and LAK are meta-GGAs, and HSE06 is a screened hybrid. A shift is a core electron's binding energy, as XPS sees it, less its element's mean in the perfect cell. An initial-state shift has no hole, and is that of the depth of r²SCAN's 1s level, for the metals too. A shift with the hole comes from the cost in total energy of taking an electron from one atom's O 1s, In 3d, Ga 2p or Zn 2p shell and out of the cell, while the valence electrons relax, without spin, and the atoms and the other core electrons are held. That cost less the 1s level's depth is set against its mean over eight O, or two atoms of that metal, drawn at random from the perfect cell, and the difference is added to the initial-state shift. A defect's cell is aligned with the perfect one on the levels of the half of the atoms that lie furthest from the defect. The atoms described are any hydroxyl's O, the nearest metal to any H on metal and, where electrons are trapped, the nearby metal or pair of metals whose spheres gain most s electrons in r²SCAN. Beside an H, those must also match the metals that hold the electrons in our DFT code. If that leaves no O or no metal, the most changed one is added, which is that within 4 Å whose 1s level the defect moves most, up or down. In, Ga and Zn count as bonded to O within 2.65, 2.35 and 2.5 Å, and to H within 2.45, 2.2 and 2.25, and H to O within 1.3.", "film's_making": "The film is modelled by 8 cubic, periodic and stoichiometric cells of 168 atoms, with no surface and no hydrogen of their own. A learned potential cooled each from a melt, at 10 K/ps from 1,900 to 700 K, at no pressure. r²SCAN relaxed the cells to zero pressure, though a cube keeps a shear stress of about 1 GPa, and aged them: it put a vacancy (neutral, and +2) or a proton at each O, or a hydride beside each metal atom, relaxed, undid that and relaxed again, and kept any form that was over 0.04 eV lower with no O–O or metal–metal bond. A wider search can still find lower ones. A sputtered or ALD film isn't made so, and its structure may differ.", "known_errors": "An initial-state shift can have the wrong sign beside a defect: in our first 450 or so defects, r²SCAN's hole added 0.4 to 1.0 eV at a hydroxyl, and took 0.3 to 1.0 eV from a metal with trapped electrons, 0.2 ± 0.1 from a hydride's metal and 0.1 ± 0.2 from an O beside a vacancy. Beside a charged defect that was alone, with no free carriers, the shifts would be roughly 0.2 eV higher for each positive charge and lower for each negative one, which can be 100% of them, and that isn't added. The few drawn atoms leave the zero of the shifts with a hole unsure by about 0.04 eV, or 8% of a shift of 0.5 eV. In five defects' cells, a cutoff of 600 eV or four k-points moved r²SCAN's shifts by at most 0.01 eV, or 2% of their mean size. Between gases, such shifts were within about 5% of those of PySCF with all electrons, though each metal had only two or three gases. No larger cell was tried, and no second code has repeated a film.", "lab_check": "Against hydroxyls' measured O 1s shifts in eight crystalline hydroxides and oxyhydroxides, r²SCAN's were 14% (0.16 eV) off on average, mostly too small, which passes our bar of 25%. LAK's and HSE06's were 12% off. In amorphous InGaZnO₄, ZnGa₂O₄ and ZnAl₂O₄, seven separations of O 1s from a metal's line, less the same in that metal's own oxide, were 92% (0.23 eV) off in r²SCAN, which misses that bar, though the sources themselves scatter by 0.1 to 0.3 eV. The shifts of metal–metal bonds in GaSe and InSe had the right sign and were 33% too small, but are too few for a test. No shift at a vacancy or a hydride was checked.", "series": "XPS shifts: oxygen vacancies in amorphous Ga–Zn oxide (Ga:Zn = 2:1)", "cell": {"name": "cell 7, site 112", "atoms_with_no_defect": "Ga48 Zn24 O96", "side_Å": 12.9, "film's_density_g/cm³": 5.08}, "charge": "+2", "metals_about_the_vacant_site_in_the_perfect_film": "Ga3", "atoms_within_4_Å_of_the_defect_or_described_below,_by_their_numbers_in_this_cell,_xyz_in_Å": "the vacant site: 0.00 0.00 0.00; O 87: -1.58 0.87 -0.98; Ga 41: -1.11 -0.79 -1.56; Ga 36: -1.14 1.58 0.71; O 122: 0.64 -0.71 -2.13; O 83: 0.52 2.03 1.48; Ga 42: 2.22 -0.52 -1.22; O 82: -1.71 0.36 2.02; O 91: -1.93 -1.85 -0.29; Ga 34: -1.88 -1.43 1.56; O 98: -0.26 -2.25 1.80; Zn 56: 1.60 -1.63 1.83; O 119: 2.74 1.05 -0.45; O 154: 2.25 -1.95 -0.07; Ga 9: 2.28 1.53 1.25; O 90: 2.40 0.04 2.29; O 161: -1.47 3.35 0.40; O 107: -1.92 -1.27 -3.18", "about_this_form": ["A wider search in r²SCAN has since found a lower form at this site and charge."], "atoms": [{"line": "O 1s of atom 87", "is": "the most changed O within 4 Å", "neighbours_(and_how_many_O_each_metal_has)": "Ga at 1.83 Å (4 O), Ga at 1.88 Å (4 O), Zn at 2.06 Å (4 O)", "from_the_defect_Å": 2.06, "in_the_perfect_film": "Ga at 1.84 Å (5 O), Ga at 1.88 Å (4 O), Zn at 1.96 Å (4 O)", "moved_from_there_Å": 0.9, "initial-state_shift_in_r²SCAN_eV": 0.42, "of_which_the_change_from_the_perfect_film_eV": 0.76, "shift_with_the_hole_eV": {"r²SCAN": 0.38, "LAK": 0.38, "HSE06": 0.4}}, {"line": "Ga 2p of atom 41", "is": "the most changed metal within 4 Å", "neighbours": "O at 1.83, 1.84, 1.85 and 1.88 Å; nearest metal Zn at 3.09 Å", "from_the_defect_Å": 2.07, "in_the_perfect_film": "O at 1.84, 1.88, 1.91, 1.97 and 2.02 Å; nearest metal Ga at 2.94 Å", "moved_from_there_Å": 0.13, "initial-state_shift_in_r²SCAN_eV": 0.52, "of_which_the_change_from_the_perfect_film_eV": 0.68, "shift_with_the_hole_eV": {"r²SCAN": 0.57, "LAK": 0.58, "HSE06": 0.6}}], "other_atoms_within_4_Å": {"columns": "the atom (and its neighbours), its distance from the defect in Å, its initial-state shift in r²SCAN, and the change in that from the perfect film, in eV", "rows": ["Ga 36 (4 O) 2.08 0.39 0.24", "O 122 (Ga2Zn) 2.34 0.48 0.61", "O 83 (Ga2Zn) 2.56 -0.06 -0.12", "Ga 42 (4 O, was 5 O) 2.59 0.15 0.33", "O 82 (Ga3, was Ga3Zn) 2.67 1.04 -0.17", "O 91 (Ga3) 2.69 0.77 0.34", "Ga 34 (4 O) 2.84 -0.09 0.01", "O 98 (Ga2Zn) 2.89 -0.24 0.06", "Zn 56 (4 O) 2.93 -0.54 0.05", "O 119 (Ga3) 2.97 0.25 0.28", "O 154 (Ga2Zn2) 2.98 0.49 0.22", "Ga 9 (4 O) 3.02 -0.41 0.01", "O 90 (GaZn2) 3.32 -0.56 0.04", "O 161 (Ga2Zn) 3.68 -0.16 -0.20", "O 107 (Ga3) 3.93 1.03 0.69"]}, "initial-state_shifts_in_r²SCAN_of_the_cell's_95_O": {"mean_change_from_the_perfect_film_of_the_11_within_4_Å_eV": 0.23, "greatest_eV": {"here": 1.11, "at_the_same_sites_in_the_perfect_film": 1.2}, "number_over_+0.8_eV": {"here": 5, "at_the_same_sites_in_the_perfect_film": 4}}, "rough_addition_to_the_shifts_beside_the_defect_if_it_were_alone,_with_no_background_or_free_carriers,_as_a_point_charge_in_the_film's_calculated_static_permittivity_eV": 0.5, "mean_seconds_for_one_hole_on_16_vCPUs,_with_the_last_two_starting_from_r²SCAN's_orbitals": {"the start in PBEsol": 326, "r²SCAN": 388, "LAK": 318, "HSE06": 3056}, "run_times": ["r²SCAN ground state, with core levels and field gradients, in VASP, 2 runs (167 to 168 atoms): 568 to 620 s each on 16 vCPUs (AMD EPYC).", "single points with a core hole in r²SCAN, then LAK, then HSE06, in VASP, 2 runs (167 atoms): 2,832 to 5,349 s each on 16 vCPUs (AMD EPYC).", "LAK ground state, with core levels and field gradients, in VASP (167 atoms): 858 s on 16 vCPUs (AMD EPYC).", "HSE06 ground state, with core levels and field gradients, in VASP (167 atoms): 2,971 s on 16 vCPUs (Intel Xeon)."]}